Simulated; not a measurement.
{"formula": "Rb2CdP2O7", "space_group": "P2_1/c", "property": "refractive index and optical absorption", "method": {"name": "r²SCAN by independent particles, moved to HSE06's gap, without excitons, local fields, phonons or spin–orbit coupling", "program": "dft", "known_error": "In our tests on 54 crystals with direct gaps over 1.2 eV, it missed the refractive index measured below the gap by 3% on average, while Abbe numbers were about a quarter too high, and absorption near the edge was often only half the measured."}, "notes": ["The remaining notes are on the crystal's structure and ground state.", "The gap in r²SCAN is typically 20 to 30% too narrow, by our tests."], "values": {"refractive_index_at_long_wavelengths": 1.55, "electronic_permittivity": 2.4, "refractive_index_at_589_nm": 1.56, "refractive_index_at_589_nm_by_polarisation": {"at 6° from c": 1.56, "along b": 1.56, "nearly perpendicular to the bc plane": 1.57}, "birefringence_at_long_wavelengths": 0.01, "birefringence_at_589_nm": 0.011, "abbe_number": 67, "onset_of_direct_absorption_at_1_per_μm_eV": 6.0, "onset_above_band_gap_eV": 0.62, "onset_of_direct_absorption_at_10_per_μm_eV": 7.09, "direct_absorption_at_589_nm_per_μm": 0, "efficiency_of_an_ideal_solar_cell_0.5_μm_thick_by_direct_absorption_percent": 0.0}, "structure": {"cell": {"a": 5.391, "b": 9.946, "c": 15.614, "beta": 92.59}, "sites": [["Rb", "4e", 0.2152, 0.1553, 0.0749], ["Rb", "4e", 0.2373, 0.0204, 0.389], ["Cd", "4e", 0.2397, 0.1142, 0.8126], ["P", "4e", 0.2607, 0.7249, 0.2733], ["P", "4e", 0.2549, 0.7451, 0.5873], ["O", "4e", 0.016, 0.7037, 0.7876], ["O", "4e", 0.0893, 0.6232, 0.6001], ["O", "4e", 0.162, 0.659, 0.0189], ["O", "4e", 0.2439, 0.6646, 0.1764], ["O", "4e", 0.294, 0.6017, 0.3303], ["O", "4e", 0.4798, 0.6795, 0.782], ["O", "4e", 0.4712, 0.2082, 0.9188]], "relaxed_in": "r²SCAN", "starting_structure": "a calculated one from the Materials Project"}, "ground_state": {"method": "r²SCAN", "program": "dft", "energy_above_hull_meV_per_atom": 0, "magnetic_order": "none"}, "notes_on_the_results": {"notes": ["Every transition is moved up by 1.17 eV, which makes the least direct gap 5.50 eV, as in HSE06. The band gap in HSE06 is 5.37 eV, and without phonons nothing is absorbed between the two.", "The transition across r²SCAN's least direct gap, at Γ, is forbidden or nearly so: its Kane energy 2|p|²/m is under 0.01 eV. The first transition at that point whose mean Kane energy is 1 eV or more lies 1.37 eV higher.", "Direct absorption that is under 1 per μm, but can still matter in a thick piece, begins at the least direct gap of 5.50 eV.", "Some polarisation reaches 1 per μm at 5.89 eV, and at 6.50 eV all of them do, a spread of 0.61 eV. The first polarisation lies perpendicular to the bc plane and the last at 7° from c, 83° apart.", "Up to 13 eV, the mean ε₂, smoothed by 0.1 eV, has a peak of 2.2 at 11.6 eV.", "The onsets share the error of HSE06's gap. In our tests on crystals other than halides to which it gave 4 to 6 eV, HSE06 missed 14 measured band gaps by 0.4 eV on average, nearly always too narrow, and 28 edges of absorption by as much, either way."]}, "run_times": {"this_property": ["HSE06 single point with band energies (48 atoms, 6 k-points, bands at 6 k-points): 57 s on 32 vCPUs (AMD EPYC).", "r²SCAN single point with independent-particle optics (48 atoms, 24 k-points, 346 bands, k·p interpolation between the k-points): 88 s on 16 vCPUs (AMD EPYC).", "r²SCAN single point with independent-particle optics (48 atoms, 24 k-points, 1 k-point for the optics, 91 empty bands): 44 s on 16 vCPUs (AMD EPYC).", "Together these used 66 vCPU-minutes."]}}